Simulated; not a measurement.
{"subject": "Diffusion of one V adatom on bare TiN(111), ending in Ti", "series": ["Adatoms on bare TiN(111), ending in Ti, in which the adatom changes", "V adatoms on bare faces of compounds and semiconductors, in which the substrate changes"], "substrate": "The cell has Ti₄₈N₃₆O₁₂ and one adatom, in 10.35 × 10.35 Å at 120°, and is 23.7 Å high. The slab was cut from the bulk crystal, with 7 atomic layers, of which 4 are Ti. The lowest 3 are held at the bulk's places. A held layer of O covers its back. Its lattice constants are r²SCAN+rVV10's. This slab's lowest state is magnetic in r²SCAN+rVV10, and more weakly so in RPBE, which wasn't checked against a measurement. In rev-vdW-DF2 the slab's moments of over 0.3 μB are all parallel. The clean slab was relaxed in each semilocal method, also from one random shake, which found nothing lower by over 0.02 eV.", "method": {"rev-vdW-DF2": "Plane-wave PAW in the DFT code, with a cutoff of 510 eV (the middle of a smooth one), 3 × 3 k-points centred on Γ, Gaussian smearing of 0.15 eV extrapolated to zero, and a dipole correction. Spin is collinear, with a free moment. Each site and saddle is converged to 0.03 eV/Å on DFT's own forces, and each saddle's DFT curvature along its path is negative or nearly zero, unless a doubt says otherwise. Forces had an SCF tolerance of 1e-6 eV an atom, which is looser than the default. Each energy had the default, and the program's search for lower electronic states. In a magnetic slab that search keeps the order of the slab's moments.", "r²SCAN+rVV10": "Converged in the same way in the same cell, with a cutoff of 570 eV. rev-vdW-DF2's points didn't give its barriers, so it had a search of its own, from those paths.", "RPBE": "Converged in the same way in the same cell, with a cutoff of 510 eV. rev-vdW-DF2's points didn't give its barriers, so it had a search of its own, from those paths.", "search": "The learned potential PET-MAD-S v1.6.0 and then PET-OMat-S v1.0.0, corrected to this case's 116 rev-vdW-DF2 points, proposed the structures. From 6 unlike places it found 2 sites and traced 2 paths between sites. Exchange with the surface's atoms isn't covered. Every energy here is DFT's, but which sites a saddle joins, and the stability of each point in other directions, rest on that corrected potential.", "left_out": "The energies have no zero-point or thermal part, and no spin–orbit coupling. The cell is neutral, and the surface has no defects but those named."}, "known_errors": ["Against 87 measured barriers on flat faces, mostly of metals, r²SCAN+rVV10's median error is 26% (0.08 eV), more often too high than too low, which misses our mark of 20%. Between cases that share an adatom or a substrate and differ by over 0.1 eV, it has the right order in 169 of 186 pairs, with a mean error of 47% of the mean difference. The measurements have errors too, and those of different laboratories sometimes differ severalfold. Only 9 of them aren't on metals (Ge(001), Si(001), TiO2(110), graphene), and there the median error is 31% (0.09 eV), or 26% in PBEsol.", "Against 26 measured adsorption energies of metal atoms, nearly all on metals, r²SCAN+rVV10's median error is 26% (0.53 eV; always guessing the measured median gives 15%), and it binds too strongly in 21. That misses our mark of 10%.", "A harder search from other starts, begun on another potential, was made for 19 random cases of this sort (4 slower ones, on the less symmetric faces above all, had not ended, and may do worse). It changed 1 of 18 barriers by over 0.03 eV (+0.12 eV), and 3 more had a value in only one of the searches. Rearranged structures are only met by chance, and it met one over 0.1 eV below the usual search's lowest in 4 of those cases. In one its lowest site was 0.1 eV (3%) lower.", "Thicker or wider slabs of this sort weren't tried with an adatom."], "meanings": "An adsorption energy is from the clean slab and the free atom, and is negative where the atom binds. A barrier for hopping is the highest saddle on the lowest route that was found from the adatom's lowest site to a copy of it, less that site's energy. A structure counts as rearranged, and not as a site, if an atom of the slab has left its place, or if the adatom lies over 2 Å below where it would touch the slab from above (by covalent radii).", "doubts": ["Some of these results are doubtful; see the notes after them."], "energies_eV": {"barrier for hopping, in the easiest direction": {"rev-vdW-DF2": 0.137, "r²SCAN+rVV10": 0.13, "RPBE": 0.127}, "adsorption energy": {"rev-vdW-DF2": -4.486, "r²SCAN+rVV10": -4.226, "RPBE": -3.98}}, "agreement_between_methods": ["The barrier for hopping spans 0.010 eV among these 3 methods, or 8% of their mean size.", "The adsorption energy spans 0.506 eV among these 3 methods, or 12% of their mean size.", "They agree on the sign of each energy that more than one of them gives."], "rates_per_second": {"about": "At 25, 100, 250 and 400 °C, for crossing one copy of that saddle from the site that its barrier counts from, by transition-state theory with no tunnelling or recrossing. Every method takes rev-vdW-DF2's prefactors, which treat the adatom alone, on a held slab, as a quantum harmonic oscillator. The prefactors haven't been checked against measurements, and an error of 0.1 eV in a barrier changes a rate 49-fold at 25 °C and 5.6-fold at 400 °C.", "hopping, in the easiest direction": {"prefactor": "2.3e12, 2.3e12, 2.3e12, 2.3e12 (from vibrations of 2.1, 2.1 and 6.2 THz at the site, and 2.1 and 6.0 THz across the saddle)", "note": "The barrier is under 3 kT from 250 °C in r²SCAN+rVV10 and RPBE, and from 400 °C in rev-vdW-DF2. The motion is then no longer by separate hops, and the rate is only a scale.", "rev-vdW-DF2": "1.1e10, 3.2e10, 1.1e11, 2.2e11", "r²SCAN+rVV10": "1.5e10, 4.0e10, 1.3e11, 2.4e11", "RPBE": "1.6e10, 4.4e10, 1.4e11, 2.6e11", "fastest_over_slowest": "1.5, 1.4, 1.2, 1.2"}}, "routes_in_rev-vdW-DF2": {"barrier for hopping, in the easiest direction": "Routes of this height span the whole plane. On the corrected potential one of them has 2 moves, of 1.7 and 1.7 Å, and advances by (0.0, 3.0) Å."}, "sites_and_saddles_in_rev-vdW-DF2": {"lowest site": {"nearest_neighbours_A": "3 Ti at 2.59", "height_over_the_clean_slab's_outermost_atom_A": 1.97, "most_displaced_atom_of_the_slab": "Ti, by 0.06 Å", "adatom's_Bader_charge_e": -0.36, "adatom's_Hirshfeld_moment_muB_along_the_top_layer's": -2.67, "change_in_the_work_function_eV": -0.52, "atoms_around_the_adatom_A": "V 0.00 0.00 0.00; Ti 0.84 -1.45 -1.99; Ti -1.67 0.00 -1.99; Ti 0.84 1.45 -1.99; N 1.72 0.00 -3.12; N -0.86 -1.49 -3.12; N -0.86 1.49 -3.12; Ti -1.70 -2.95 -1.94; Ti 3.41 0.00 -1.94; Ti -1.70 2.95 -1.94"}, "saddle of the hop": {"energy_over_the_lowest_site_eV": 0.137, "nearest_neighbours_A": "2 Ti at 2.54, 1 Ti at 2.85", "height_over_the_clean_slab's_outermost_atom_A": 1.99, "most_displaced_atom_of_the_slab": "N, by 0.10 Å", "adatom's_Bader_charge_e": -0.29, "adatom's_Hirshfeld_moment_muB_along_the_top_layer's": -2.78, "change_in_the_work_function_eV": -0.55, "adatom's_rough_share_of_the_motion_along_the_path": 0.98, "atoms_around_the_adatom_A": "V 0.00 0.00 0.00; Ti -0.46 1.45 -2.03; Ti -0.46 -1.46 -2.03; Ti 2.04 0.00 -1.99; N 0.39 0.00 -3.20; Ti -3.01 0.00 -1.96; N -2.22 1.49 -3.11; N -2.22 -1.49 -3.11; Ti 2.09 2.97 -1.98; Ti 2.09 -2.97 -1.98"}}, "in_the_other_searches": {"r²SCAN+rVV10": {"lowest site": {"nearest_neighbours_A": "3 Ti at 2.63", "size_of_the_adatom's_moment_muB": 3.13}, "saddle of the easiest hop": {"nearest_neighbours_A": "2 Ti at 2.58, 1 Ti at 2.88", "size_of_the_adatom's_moment_muB": 3.21}}, "RPBE": {"lowest site": {"nearest_neighbours_A": "2 Ti at 2.64, 1 Ti at 2.65", "size_of_the_adatom's_moment_muB": 2.85}, "saddle of the easiest hop": {"nearest_neighbours_A": "2 Ti at 2.59, 1 Ti at 2.92", "size_of_the_adatom's_moment_muB": 2.94}}}, "clean_surface": {"work_function_eV": {"rev-vdW-DF2": 4.71, "r²SCAN+rVV10": 4.57, "RPBE": 4.34}, "top_layer's_d_band_centre_from_the_Fermi_level_eV": {"rev-vdW-DF2": {"Ti": 1.06}}, "largest_Hirshfeld_moment_of_an_atom_muB": {"rev-vdW-DF2": 0.62, "r²SCAN+rVV10": 0.79, "RPBE": 0.7}}, "free_atom": {"moment_muB": {"rev-vdW-DF2": 5.0, "r²SCAN+rVV10": 5.0, "RPBE": 5.0}, "has_fractional_occupations_in": ["rev-vdW-DF2"], "note": "Each is that method's lowest state, while the real atom has 3 unpaired electrons (by ASE's table)."}, "notes_on_the_results": {"doubts": ["The search in RPBE ended with a site or path that DFT hadn't converged and that might change a barrier.", "For the lowest site, the program warned in rev-vdW-DF2 that it couldn't confirm the electronic state as the lowest.", "For the lowest site and saddle of the hop, the program warned in r²SCAN+rVV10 that it couldn't confirm the electronic state as the lowest.", "For the lowest site and saddle of the hop, the program warned in RPBE that it couldn't confirm the electronic state as the lowest."]}, "run_times": ["r²SCAN+rVV10 relaxation of a clean slab (96 atoms): 1,383 s on 16 vCPUs (AMD EPYC).", "rev-vdW-DF2 relaxation of a clean slab, 2 runs (96 atoms): 55 to 459 s each on 16 vCPUs (AMD EPYC).", "search for sites and paths on the learned potential PET-MAD-S v1.6.0 (97 atoms): 89 s on 8 vCPUs (AMD EPYC).", "rev-vdW-DF2 single points that steer the search in the DFT code, 3 runs (97 atoms): 24 to 51 s each on one H100.", "search for sites and paths on the learned potential PET-MAD-S v1.6.0, corrected to the DFT points so far (97 atoms): 186 s on 8 vCPUs (Intel Xeon).", "rev-vdW-DF2 points that settle a minimum, and its search for lower states, in the DFT code, 4 runs (97 atoms): 101 to 168 s each on one H100.", "rev-vdW-DF2 points that settle a saddle, and its search for lower states, in the DFT code, 9 runs (97 atoms): 54 to 350 s each on one H100.", "search for sites and paths on the learned potential PET-OMat-S v1.0.0, corrected to the DFT points so far, 25 runs (97 atoms): 161 to 674 s each on 8 vCPUs (AMD EPYC, Intel Xeon).", "rev-vdW-DF2 single point of a clean slab, with the search for lower states, in the DFT code (96 atoms): 538 s on 16 vCPUs (AMD EPYC).", "rev-vdW-DF2 states of a free atom in the DFT code (1 atoms): 82 s on 8 vCPUs (AMD EPYC).", "rev-vdW-DF2 single points for the adatom's vibrations in the DFT code, 2 runs (97 atoms): 39 to 42 s each on one H100.", "r²SCAN+rVV10 single point of a clean slab, with the search for lower states, in the DFT code (96 atoms): 1,180 s on 16 vCPUs (AMD EPYC).", "r²SCAN+rVV10 states of a free atom in the DFT code (1 atoms): 83 s on 8 vCPUs (AMD EPYC).", "r²SCAN+rVV10 points that settle a minimum, and its search for lower states, in the DFT code, 6 runs (97 atoms): 103 to 248 s each on one H100.", "r²SCAN+rVV10 points that settle a saddle, and its search for lower states, in the DFT code, 6 runs (97 atoms): 83 to 528 s each on one H100.", "r²SCAN+rVV10 single points that steer the search in the DFT code, 3 runs (97 atoms): 29 to 85 s each on one H100.", "RPBE relaxation of a clean slab, 2 runs (96 atoms): 45 to 466 s each on 16 vCPUs (AMD EPYC).", "RPBE single point of a clean slab, with the search for lower states, in the DFT code (96 atoms): 516 s on 16 vCPUs (AMD EPYC).", "RPBE states of a free atom in the DFT code (1 atoms): 34 s on 8 vCPUs (AMD EPYC).", "RPBE points that settle a minimum, and its search for lower states, in the DFT code, 9 runs (97 atoms): 61 to 170 s each on one H100.", "RPBE points that settle a saddle, and its search for lower states, in the DFT code, 10 runs (97 atoms): 71 to 288 s each on one H100.", "RPBE single points that steer the search in the DFT code (97 atoms): 40 s on one H100."]}